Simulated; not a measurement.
{"formula": "Na3OCl", "space_group": "Pm-3m", "property": "point defect", "of": {"defect": "O vacancy"}, "method": {"name": "r²SCAN supercell at one k-point, searched from several starting structures in PBEsol, corrected for its size, and set against HSE06's band edges", "program": "VASP 6.6.1, with our DFT code for the band edges and the permittivity, and pydefect 0.10.1 for the correction", "known_error": "Seven anion vacancies' levels were 0.6 eV from measured ones on average; formation energies were 0.5 eV off for Schottky and Frenkel pairs, nearly all in halides, and a like calculation of neutral oxygen vacancies was 0.8 eV off."}, "notes": ["Charges from +2 to 0 were calculated, in a supercell of 50 atoms whose images lie 10.0 Å apart. There, at one mean-value k-point, away from Γ, VASP relaxed six defect structures with PBEsol, and then, with r²SCAN, the best at each charge that the defect held. A relaxation stops, often at its first step in the second functional, once it is predicted to gain under 4 meV more in the first or 8 meV in the second, and that gain is counted. One that runs out of steps may have up to 50 meV left. The size correction (after Kumagai and Oba) uses a static permittivity of 14.5.", "The remaining notes are on the crystal's structure and ground state.", "The gap in r²SCAN is typically 20 to 30% too narrow, by our tests."], "caution": "Some of these results are doubtful; see the notes after them.", "structure": {"cell": {"a": 4.466}, "sites": [["Na", "3c", 0, 0.5, 0.5], ["O", "1b", 0.5, 0.5, 0.5], ["Cl", "1a", 0, 0, 0]], "relaxed_in": "r²SCAN", "starting_structure": "a measured one from the Crystallography Open Database"}, "values": {"host_band_gap_eV": 3.58, "stable_charges": [2, 1, 0], "further_charges_may_be_stable": true, "transition_levels": [{"charges": "+2/+1", "above_valence_band_eV": 1.84, "below_conduction_band_eV": 1.74}, {"charges": "+1/0", "above_valence_band_eV": 2.78, "below_conduction_band_eV": 0.8}], "formation_energy_with_fermi_level_at_valence_band_top_eV": {"+2": -3.28, "+1": -1.44, "0": 1.34}, "formation_energy_with_fermi_level_in_mid_gap_eV": 0.3, "growth_for_these_energies": {"favours_the_defect": "most", "chemical_potentials_from_elements_at_0_K_eV": {"O": -4.07}, "in_equilibrium_with": ["the phases into which the crystal would decompose, in its place", "elemental Na", "solid Na₂O from the Materials Project"]}, "opposite_growth": {"chemical_potentials_from_elements_at_0_K_eV": {"O": -1.1}, "in_equilibrium_with": ["the phases into which the crystal would decompose, in its place", "O₂ gas at 1000 K and 1 bar"], "adds_to_formation_energy_eV": 2.97}, "unpaired_electrons": {"+2": 0, "+1": 1, "0": 0}, "capture_of_a_carrier": {"charge_before": 1, "captures": "hole", "zero_phonon_line_eV": 1.84, "relaxation_energy_eV": 1.4, "mean_phonon_energy_meV": 25, "huang_rhys_factor": 56.8, "classical_barrier_to_nonradiative_capture_eV": 0.03, "emission_peak_if_radiative_eV": null, "emission_width_at_300_K_eV": null}}, "ground_state": {"method": "r²SCAN", "program": "our DFT code", "energy_above_hull_meV_per_atom": 7, "magnetic_order": "none"}, "notes_on_the_results": {"notes": ["Aligned by the mean electrostatic potential, HSE06's valence-band top lies 0.78 eV below r²SCAN's, and its conduction-band bottom 0.09 eV above r²SCAN's, whose gap is 2.71 eV with the supercell's settings. Unless it is said below, a deep level stays put while those edges move, so its depth changes by that edge's shift.", "At a charge of +2, its 6 nearest Na (at first 2.23 Å away) move about 0.2 Å outwards. At a charge of +1, with one unpaired electron, its 6 nearest Na (at first 2.23 Å away) move about 0.1 Å outwards. At a charge of 0, its 6 nearest Na (at first 2.23 Å away) move about 0.05 Å outwards.", "These energies put the crystal 7 meV per atom above its competing phases of other formulas, which is within the functional's error, so it is taken as level with them, which narrows the chemical potentials' range or fixes them.", "At a charge of +1 the defect can capture a hole from the valence-band top, which frees 1.84 eV. The atoms then move, by 4.3 amu^½ Å in mass-weighted distance, and give 1.40 eV to phonons, so the emission peaks at 0.44 eV. Of that relaxation, 0.59 eV is the correction for the cell's size, mostly for the ions' polarisation beyond it. The motion and its forces are only those within the cell. By the forces that set off that motion, the phonons' mean energy is 25 meV, and so the Huang–Rhys factor is 57. That makes the band 0.44 eV wide at half its height in the cold, and 0.66 eV at 300 K. The two states' parabolas cross 0.03 eV up, which is the classical barrier to capture without light. Any error in HSE06's gap passes into these energies. Stiff modes rule the phonons' mean energy, so the Huang–Rhys factor is a lower bound. By these energies so much of what the capture frees goes to phonons that it would hardly give light, so its peak and width are only for information. The hole is taken from its band's edge, though by this method it first traps itself in this crystal, by 0.96 eV, which would lower the zero-phonon line by as much. In our tests in GaN, this method's emission peaks were 0.15 to 0.9 eV too low.", "No run was made at a negative charge, since the search stops where PBEsol shows no level of the defect's own for more electrons, so such a state isn't ruled out.", "Cl₂ and O₂ are taken as no richer than at 1000 K and 1 bar, and all else is at 0 K. With the Fermi level less than 1.64 eV above the valence-band top its energy is below zero, so it would form until it had pushed the Fermi level back.", "HSE06 often makes so wide a gap too narrow, by a few tenths of an eV or, in the widest, by over 2 eV, so levels may lie further from one edge or both than is given, and one just inside the true gap may be missed. The edges' error also passes into the formation energies of charged states, and of those with a shallow or localised carrier.", "Another form of this crystal is 3 meV per atom lower, so this one may be unstable to a distortion that this supercell can't hold."]}, "run_times": {"this_property": ["Our DFT code, r²SCAN single point, 2 runs (5 atoms): 3 s (500 k-points) and 4 s (5×5×5 k-mesh) on 4 vCPUs (Intel Xeon).", "Our DFT code, HSE06 single point with band energies (5 atoms, 5×5×5 k-mesh, bands at 2 k-points): 6 s on 16 vCPUs (AMD EPYC).", "Our DFT code, r²SCAN single point with band energies (5 atoms, 256 k-points, bands at 4 k-points): 5 s on 4 vCPUs (Intel Xeon).", "Our DFT code, r²SCAN DFPT Γ-point phonons, permittivity and Born charges with their ground state (5 atoms, 256 k-points, further k-points of its own for the field's response): 31 s on 4 vCPUs (AMD EPYC).", "pydefect, finite-size charge corrections, 8 runs: 1 to 2 s each on 4 vCPUs (AMD EPYC), summing to 14 s.", "Its runs, timed or not, include those on the perfect crystal, and any on an element, but not those behind its hull of competing phases."]}}